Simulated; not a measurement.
{"series": "Responses to fields and strains: GaN with 16 X on cation sites, in a cell of 48 formula units, as a film at -2% strain", "what_changes": "the element X", "about": "These values are gathered from the members' own records, and the series may have further members that aren't given here. A pair of members is compared in the methods that have both. The methods disagree on it if two put it in opposite orders, each by more than any stated margin, and it's otherwise too close to tell if one is within that margin. Signs are counted likewise. A percentage is null where the mean size is within the margin. Agreement between methods doesn't show that they're right.", "quantities": [{"quantity": "the wurtzite phase's static permittivity along c", "methods_and_checks": ["DFT, for one domain at 0 K, from structures that the learned potential PET-MAD proposed. Each functional has its own relaxations. Against measurements, the static permittivity of stress-free cells in r²SCAN+rVV10 had errors of +0 to +1% (2 values) in GaN."], "members": [{"member": "Sc", "r²SCAN+rVV10": 12.07, "r²SCAN": 12.15, "PBEsol": 12.74, "LDA": 12.38}, {"member": "Y", "r²SCAN+rVV10": 13.65, "r²SCAN": 13.74, "PBEsol": 14.35, "LDA": 13.93}, {"member": "Gd", "r²SCAN+rVV10": 13.83, "r²SCAN": 13.94, "PBEsol": 14.52, "LDA": 14.12}, {"member": "La", "r²SCAN+rVV10": 19.23, "r²SCAN": 19.33, "PBEsol": 20.42, "LDA": 19.78}, {"member": "Lu", "r²SCAN+rVV10": 11.9, "r²SCAN": 11.98, "PBEsol": 12.53, "LDA": 12.15}, {"member": "In", "r²SCAN+rVV10": 11.53, "r²SCAN": 11.65, "PBEsol": 12.41, "LDA": 11.8}], "agreement": {"margin": 0.05, "all methods": {"on_each_member's_sign": {"agree": 6, "disagree": 0}, "on_each_pair's_order": {"agree": 15, "disagree": 0}}, "r²SCAN against r²SCAN+rVV10": {"on_each_member's_sign": {"agree": 6, "disagree": 0}, "on_each_pair's_order": {"agree": 15, "disagree": 0}, "mean_difference": 0.0967, "mean_absolute_difference_as_percent_of_the_mean_size": 0.7, "mean_absolute_difference_in_changes_between_members_as_percent_of_their_mean_size": 0.7}, "PBEsol against r²SCAN+rVV10": {"on_each_member's_sign": {"agree": 6, "disagree": 0}, "on_each_pair's_order": {"agree": 15, "disagree": 0}, "mean_difference": 0.793, "mean_absolute_difference_as_percent_of_the_mean_size": 5.8, "mean_absolute_difference_in_changes_between_members_as_percent_of_their_mean_size": 7.5}, "LDA against r²SCAN+rVV10": {"on_each_member's_sign": {"agree": 6, "disagree": 0}, "on_each_pair's_order": {"agree": 15, "disagree": 0}, "mean_difference": 0.325, "mean_absolute_difference_as_percent_of_the_mean_size": 2.4, "mean_absolute_difference_in_changes_between_members_as_percent_of_their_mean_size": 3.6}}}, {"quantity": "the wurtzite phase's e33, in C/m²", "methods_and_checks": ["DFT, for one domain at 0 K, from structures that the learned potential PET-MAD proposed. Each functional has its own relaxations. This quantity wasn't checked against measurements in GaN."], "members": [{"member": "Sc", "r²SCAN+rVV10": 1.1, "r²SCAN": 1.01, "PBEsol": 1.05, "LDA": 1.14}, {"member": "Y", "r²SCAN+rVV10": 1.32, "r²SCAN": 1.25, "PBEsol": 1.31, "LDA": 1.38}, {"member": "Gd", "r²SCAN+rVV10": 1.0, "r²SCAN": 0.94, "PBEsol": 1.01, "LDA": 1.06}, {"member": "La", "r²SCAN+rVV10": 0.25, "r²SCAN": 0.17, "PBEsol": 0.28, "LDA": 0.34}, {"member": "Lu", "r²SCAN+rVV10": 1.16, "r²SCAN": 1.08, "PBEsol": 1.1, "LDA": 1.16}, {"member": "In", "r²SCAN+rVV10": 0.73, "r²SCAN": 0.66, "PBEsol": 0.67, "LDA": 0.74}], "agreement": {"margin": 0.015, "all methods": {"on_each_member's_sign": {"agree": 6, "disagree": 0}, "on_each_pair's_order": {"agree": 15, "disagree": 0}}, "r²SCAN against r²SCAN+rVV10": {"on_each_member's_sign": {"agree": 6, "disagree": 0}, "on_each_pair's_order": {"agree": 15, "disagree": 0}, "mean_difference": -0.075, "mean_absolute_difference_as_percent_of_the_mean_size": 8.1, "mean_absolute_difference_in_changes_between_members_as_percent_of_their_mean_size": 2.8}, "PBEsol against r²SCAN+rVV10": {"on_each_member's_sign": {"agree": 6, "disagree": 0}, "on_each_pair's_order": {"agree": 15, "disagree": 0}, "mean_difference": -0.0233, "mean_absolute_difference_as_percent_of_the_mean_size": 4.0, "mean_absolute_difference_in_changes_between_members_as_percent_of_their_mean_size": 10.4}, "LDA against r²SCAN+rVV10": {"on_each_member's_sign": {"agree": 6, "disagree": 0}, "on_each_pair's_order": {"agree": 15, "disagree": 0}, "mean_difference": 0.0433, "mean_absolute_difference_as_percent_of_the_mean_size": 4.7, "mean_absolute_difference_in_changes_between_members_as_percent_of_their_mean_size": 9.2}}}, {"quantity": "the wurtzite phase's d33 with its plane clamped, in pm/V", "methods_and_checks": ["DFT, for one domain at 0 K, from structures that the learned potential PET-MAD proposed. Each functional has its own relaxations. This quantity wasn't checked against measurements in GaN."], "members": [{"member": "Sc", "r²SCAN+rVV10": 3.85, "r²SCAN": 3.55, "PBEsol": 3.86, "LDA": 3.98}, {"member": "Y", "r²SCAN+rVV10": 5.39, "r²SCAN": 5.15, "PBEsol": 5.65, "LDA": 5.58}, {"member": "Gd", "r²SCAN+rVV10": 3.96, "r²SCAN": 3.78, "PBEsol": 4.24, "LDA": 4.15}, {"member": "La", "r²SCAN+rVV10": 1.13, "r²SCAN": 0.77, "PBEsol": 1.27, "LDA": 1.41}, {"member": "Lu", "r²SCAN+rVV10": 4.38, "r²SCAN": 4.1, "PBEsol": 4.39, "LDA": 4.36}, {"member": "In", "r²SCAN+rVV10": 1.97, "r²SCAN": 1.82, "PBEsol": 1.91, "LDA": 1.97}], "agreement": {"margin": 0.05, "all methods": {"on_each_member's_sign": {"agree": 6, "disagree": 0}, "on_each_pair's_order": {"agree": 15, "disagree": 0}}, "r²SCAN against r²SCAN+rVV10": {"on_each_member's_sign": {"agree": 6, "disagree": 0}, "on_each_pair's_order": {"agree": 15, "disagree": 0}, "mean_difference": -0.252, "mean_absolute_difference_as_percent_of_the_mean_size": 7.3, "mean_absolute_difference_in_changes_between_members_as_percent_of_their_mean_size": 5.1}, "PBEsol against r²SCAN+rVV10": {"on_each_member's_sign": {"agree": 6, "disagree": 0}, "on_each_pair's_order": {"agree": 15, "disagree": 0}, "mean_difference": 0.107, "mean_absolute_difference_as_percent_of_the_mean_size": 3.7, "mean_absolute_difference_in_changes_between_members_as_percent_of_their_mean_size": 9.0}, "LDA against r²SCAN+rVV10": {"on_each_member's_sign": {"agree": 6, "disagree": 0}, "on_each_pair's_order": {"agree": 15, "disagree": 0}, "mean_difference": 0.128, "mean_absolute_difference_as_percent_of_the_mean_size": 3.9, "mean_absolute_difference_in_changes_between_members_as_percent_of_their_mean_size": 7.4}}}, {"quantity": "the wurtzite phase's thickness coupling kt², in %", "methods_and_checks": ["DFT, for one domain at 0 K, from structures that the learned potential PET-MAD proposed. Each functional has its own relaxations. This quantity wasn't checked against measurements in GaN."], "members": [{"member": "Sc", "r²SCAN+rVV10": 3.8, "r²SCAN": 3.2, "PBEsol": 3.5, "LDA": 4.0}, {"member": "Y", "r²SCAN+rVV10": 5.6, "r²SCAN": 5.0, "PBEsol": 5.5, "LDA": 5.9}, {"member": "Gd", "r²SCAN+rVV10": 3.1, "r²SCAN": 2.8, "PBEsol": 3.2, "LDA": 3.4}, {"member": "La", "r²SCAN+rVV10": 0.2, "r²SCAN": 0.1, "PBEsol": 0.2, "LDA": 0.3}, {"member": "Lu", "r²SCAN+rVV10": 4.6, "r²SCAN": 4.0, "PBEsol": 4.2, "LDA": 4.5}, {"member": "In", "r²SCAN+rVV10": 1.4, "r²SCAN": 1.2, "PBEsol": 1.2, "LDA": 1.4}], "agreement": {"margin": 0.15, "all methods": {"on_each_member's_sign": {"agree": 5, "disagree": 0, "too_close_to_tell": 1}, "on_each_pair's_order": {"agree": 15, "disagree": 0}}, "r²SCAN against r²SCAN+rVV10": {"on_each_member's_sign": {"agree": 5, "disagree": 0, "too_close_to_tell": 1}, "on_each_pair's_order": {"agree": 15, "disagree": 0}, "mean_difference": -0.4, "mean_absolute_difference_as_percent_of_the_mean_size": 12.8, "mean_absolute_difference_in_changes_between_members_as_percent_of_their_mean_size": 10.7}, "PBEsol against r²SCAN+rVV10": {"on_each_member's_sign": {"agree": 6, "disagree": 0}, "on_each_pair's_order": {"agree": 15, "disagree": 0}, "mean_difference": -0.15, "mean_absolute_difference_as_percent_of_the_mean_size": 5.9, "mean_absolute_difference_in_changes_between_members_as_percent_of_their_mean_size": 9.4}, "LDA against r²SCAN+rVV10": {"on_each_member's_sign": {"agree": 6, "disagree": 0}, "on_each_pair's_order": {"agree": 15, "disagree": 0}, "mean_difference": 0.133, "mean_absolute_difference_as_percent_of_the_mean_size": 5.3, "mean_absolute_difference_in_changes_between_members_as_percent_of_their_mean_size": 8.0}}}, {"quantity": "the wurtzite phase's C33, in GPa", "methods_and_checks": ["DFT, for one domain at 0 K, from structures that the learned potential PET-MAD proposed. Each functional has its own relaxations. Against measurements, the stiffness of stress-free cells in r²SCAN+rVV10 had errors of −2 to +5% (5 values) in GaN."], "members": [{"member": "Sc", "r²SCAN+rVV10": 285.0, "r²SCAN": 285.0, "PBEsol": 271.0, "LDA": 285.0}, {"member": "Y", "r²SCAN+rVV10": 246.0, "r²SCAN": 243.0, "PBEsol": 232.0, "LDA": 247.0}, {"member": "Gd", "r²SCAN+rVV10": 253.0, "r²SCAN": 249.0, "PBEsol": 239.0, "LDA": 255.0}, {"member": "La", "r²SCAN+rVV10": 225.0, "r²SCAN": 215.0, "PBEsol": 219.0, "LDA": 238.0}, {"member": "Lu", "r²SCAN+rVV10": 264.0, "r²SCAN": 262.0, "PBEsol": 251.0, "LDA": 267.0}, {"member": "In", "r²SCAN+rVV10": 369.0, "r²SCAN": 363.0, "PBEsol": 351.0, "LDA": 376.0}], "agreement": {"margin": 1.5, "all methods": {"on_each_member's_sign": {"agree": 6, "disagree": 0}, "on_each_pair's_order": {"agree": 15, "disagree": 0}}, "r²SCAN against r²SCAN+rVV10": {"on_each_member's_sign": {"agree": 6, "disagree": 0}, "on_each_pair's_order": {"agree": 15, "disagree": 0}, "mean_difference": -4.17, "mean_absolute_difference_as_percent_of_the_mean_size": 1.5, "mean_absolute_difference_in_changes_between_members_as_percent_of_their_mean_size": 7.4}, "PBEsol against r²SCAN+rVV10": {"on_each_member's_sign": {"agree": 6, "disagree": 0}, "on_each_pair's_order": {"agree": 15, "disagree": 0}, "mean_difference": -13.2, "mean_absolute_difference_as_percent_of_the_mean_size": 4.8, "mean_absolute_difference_in_changes_between_members_as_percent_of_their_mean_size": 7.4}, "LDA against r²SCAN+rVV10": {"on_each_member's_sign": {"agree": 6, "disagree": 0}, "on_each_pair's_order": {"agree": 15, "disagree": 0}, "mean_difference": 4.33, "mean_absolute_difference_as_percent_of_the_mean_size": 1.6, "mean_absolute_difference_in_changes_between_members_as_percent_of_their_mean_size": 9.9}}}]}